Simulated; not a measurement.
{"series": "Ions by the loss of NMe2 from InCl₃₋ₙ(NMe2)ₙ, in the gas", "what_changes": "the number of Cl ligands that NMe2 replaces, n", "about": "These values are gathered from the members' own records, and the series may have further members that aren't given here. A pair of members is compared in the methods that have both. The methods disagree on it if two put it in opposite orders, each by more than any stated margin, and it's otherwise too close to tell if one is within that margin. Signs are counted likewise. A percentage is null where the mean size is within the margin. Agreement between methods doesn't show that they're right.", "quantities": [{"quantity": "the threshold at 0 K of dissociative attachment, with the electron on what is lost, in eV", "methods_and_checks": ["A threshold is the least energy that an electron has to bring for the parts at rest, with no barrier or resonance calculated, and a negative one means that the step gives out energy. Single points in PySCF, in a triple-zeta basis with diffuse functions (quadruple zeta for CCSD(T)), on ωB97X-D3(BJ) structures, with a shared spin–orbit shift and, unless the value is vertical, zero-point energy. A member may never have been made. Each ion has the lowest form that any start reached. Other isomers weren't searched for, and may lie lower. Thresholds of attachment aren't checked against measurements."], "members": [{"member": "e⁻ + InCl2(NMe2) → InCl2 + NMe2⁻", "ωB97M-V": 1.9, "PBE0-D3(BJ)": 1.8, "r²SCAN-D4": 1.68, "B2GP-PLYP-D3(BJ)": 1.94, "CCSD(T)": 1.97}, {"member": "e⁻ + InCl(NMe2)2 → InCl(NMe2) + NMe2⁻", "ωB97M-V": 1.74, "PBE0-D3(BJ)": 1.6, "r²SCAN-D4": 1.44, "B2GP-PLYP-D3(BJ)": 1.74}, {"member": "e⁻ + In(NMe2)3 → In(NMe2)2 + NMe2⁻", "ωB97M-V": 1.9, "PBE0-D3(BJ)": 1.74, "r²SCAN-D4": 1.49, "B2GP-PLYP-D3(BJ)": 1.88}], "agreement": {"margin": 0.05, "all methods": {"on_each_member's_sign": {"agree": 3, "disagree": 0}, "on_each_pair's_order": {"agree": 1, "disagree": 0, "too_close_to_tell": 2}}, "PBE0-D3(BJ) against ωB97M-V": {"on_each_member's_sign": {"agree": 3, "disagree": 0}, "on_each_pair's_order": {"agree": 2, "disagree": 0, "too_close_to_tell": 1}, "mean_difference": -0.133, "mean_absolute_difference_as_percent_of_the_mean_size": 7.2, "mean_absolute_difference_in_changes_between_members_as_percent_of_their_mean_size": 37.5}, "r²SCAN-D4 against ωB97M-V": {"on_each_member's_sign": {"agree": 3, "disagree": 0}, "on_each_pair's_order": {"agree": 1, "disagree": 0, "too_close_to_tell": 2}, "mean_difference": -0.31, "mean_absolute_difference_as_percent_of_the_mean_size": 16.8, "mean_absolute_difference_in_changes_between_members_as_percent_of_their_mean_size": 118.8}, "B2GP-PLYP-D3(BJ) against ωB97M-V": {"on_each_member's_sign": {"agree": 3, "disagree": 0}, "on_each_pair's_order": {"agree": 2, "disagree": 0, "too_close_to_tell": 1}, "mean_difference": 0.00667, "mean_absolute_difference_as_percent_of_the_mean_size": 1.1, "mean_absolute_difference_in_changes_between_members_as_percent_of_their_mean_size": 37.5}}}, {"quantity": "the threshold at 0 K of dissociative ionisation, in eV", "methods_and_checks": ["A threshold is the least energy that an electron has to bring for the parts at rest, with no barrier or resonance calculated, and a negative one means that the step gives out energy. Single points in PySCF, in a triple-zeta basis with diffuse functions (quadruple zeta for CCSD(T)), on ωB97X-D3(BJ) structures, with a shared spin–orbit shift and, unless the value is vertical, zero-point energy. A member may never have been made. Each ion has the lowest form that any start reached. Other isomers weren't searched for, and may lie lower. The check that follows covers only the members that are marked as within it. On 16 measured thresholds of dissociative ionisation (of halomethanes, three hydrides and three carbonyls), ωB97M-V is off by a mean of 0.25 eV (2.1%), which passes the limit of 3% that was set beforehand, as do its trends."], "members": [{"member": "e⁻ + InCl2(NMe2) → InCl2⁺ + NMe2 + 2 e⁻", "ωB97M-V": 10.46, "PBE0-D3(BJ)": 10.34, "r²SCAN-D4": 10.31, "B2GP-PLYP-D3(BJ)": 10.54, "CCSD(T)": 10.6}, {"member": "e⁻ + InCl(NMe2)2 → InCl(NMe2)⁺ (as loosely held pieces) + NMe2 + 2 e⁻", "note": "InCl(NMe2)⁺ has 1 stretched or broken In–N bond (5.54 Å), 1 stretched or broken C–H bond (1.95 Å) and 1 new N–H contact at a bonding distance (1.04 Å). Without the long bonds, its pieces are InCl (Hirshfeld charge +0.18) and C2H6N (Hirshfeld charge +0.81). So this value isn't comparable with an intact ion's.", "ωB97M-V": 7.53, "PBE0-D3(BJ)": 7.44, "r²SCAN-D4": 7.43, "B2GP-PLYP-D3(BJ)": 7.48}, {"member": "e⁻ + In(NMe2)3 → In(NMe2)2⁺ + NMe2 + 2 e⁻", "note": "The methods disagree on the spin of In(NMe2)2⁺: the triplet is lower in r²SCAN-D4, by up to 0.07 eV. The relaxed In(NMe2)2⁺ is taken as the singlet in every method.", "ωB97M-V": 8.74, "PBE0-D3(BJ)": 8.54, "r²SCAN-D4": 8.44, "B2GP-PLYP-D3(BJ)": 8.67}], "agreement": {"margin": 0.05, "all methods": {"on_each_member's_sign": {"agree": 3, "disagree": 0}, "on_each_pair's_order": {"agree": 3, "disagree": 0}}, "PBE0-D3(BJ) against ωB97M-V": {"on_each_member's_sign": {"agree": 3, "disagree": 0}, "on_each_pair's_order": {"agree": 3, "disagree": 0}, "mean_difference": -0.137, "mean_absolute_difference_as_percent_of_the_mean_size": 1.5, "mean_absolute_difference_in_changes_between_members_as_percent_of_their_mean_size": 3.8}, "r²SCAN-D4 against ωB97M-V": {"on_each_member's_sign": {"agree": 3, "disagree": 0}, "on_each_pair's_order": {"agree": 3, "disagree": 0}, "mean_difference": -0.183, "mean_absolute_difference_as_percent_of_the_mean_size": 2.1, "mean_absolute_difference_in_changes_between_members_as_percent_of_their_mean_size": 6.8}, "B2GP-PLYP-D3(BJ) against ωB97M-V": {"on_each_member's_sign": {"agree": 3, "disagree": 0}, "on_each_pair's_order": {"agree": 3, "disagree": 0}, "mean_difference": -0.0133, "mean_absolute_difference_as_percent_of_the_mean_size": 0.7, "mean_absolute_difference_in_changes_between_members_as_percent_of_their_mean_size": 5.1}}}, {"quantity": "the threshold at 0 K of dissociative attachment, with the electron on what remains, in eV", "methods_and_checks": ["A threshold is the least energy that an electron has to bring for the parts at rest, with no barrier or resonance calculated, and a negative one means that the step gives out energy. Single points in PySCF, in a triple-zeta basis with diffuse functions (quadruple zeta for CCSD(T)), on ωB97X-D3(BJ) structures, with a shared spin–orbit shift and, unless the value is vertical, zero-point energy. A member may never have been made. Each ion has the lowest form that any start reached. Other isomers weren't searched for, and may lie lower. Thresholds of attachment aren't checked against measurements."], "members": [{"member": "e⁻ + InCl2(NMe2) → InCl2⁻ + NMe2", "ωB97M-V": -0.94, "PBE0-D3(BJ)": -1.01, "r²SCAN-D4": -1.12, "B2GP-PLYP-D3(BJ)": -0.94, "CCSD(T)": -0.87}, {"member": "e⁻ + InCl(NMe2)2 → InCl(NMe2)⁻ + NMe2", "ωB97M-V": -0.32, "PBE0-D3(BJ)": -0.41, "r²SCAN-D4": -0.57, "B2GP-PLYP-D3(BJ)": -0.32}, {"member": "e⁻ + In(NMe2)3 → In(NMe2)2⁻ + NMe2", "ωB97M-V": 0.32, "PBE0-D3(BJ)": 0.21, "r²SCAN-D4": 0.0, "B2GP-PLYP-D3(BJ)": 0.34}], "agreement": {"margin": 0.05, "all methods": {"on_each_member's_sign": {"agree": 2, "disagree": 0, "too_close_to_tell": 1}, "on_each_pair's_order": {"agree": 3, "disagree": 0}}, "PBE0-D3(BJ) against ωB97M-V": {"on_each_member's_sign": {"agree": 3, "disagree": 0}, "on_each_pair's_order": {"agree": 3, "disagree": 0}, "mean_difference": -0.09, "mean_absolute_difference_as_percent_of_the_mean_size": 17.1, "mean_absolute_difference_in_changes_between_members_as_percent_of_their_mean_size": 3.2}, "r²SCAN-D4 against ωB97M-V": {"on_each_member's_sign": {"agree": 2, "disagree": 0, "too_close_to_tell": 1}, "on_each_pair's_order": {"agree": 3, "disagree": 0}, "mean_difference": -0.25, "mean_absolute_difference_as_percent_of_the_mean_size": 47.5, "mean_absolute_difference_in_changes_between_members_as_percent_of_their_mean_size": 11.1}, "B2GP-PLYP-D3(BJ) against ωB97M-V": {"on_each_member's_sign": {"agree": 3, "disagree": 0}, "on_each_pair's_order": {"agree": 3, "disagree": 0}, "mean_difference": 0.00667, "mean_absolute_difference_as_percent_of_the_mean_size": 1.3, "mean_absolute_difference_in_changes_between_members_as_percent_of_their_mean_size": 1.6}}}]}